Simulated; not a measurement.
{"formula": "LaOTeS2", "space_group": "P4/nmm", "property": "electric field gradients and quadrupole couplings", "method": {"name": "r²SCAN", "program": "dft", "known_error": "In our tests on 74 crystals, 83 quadrupole couplings of various elements lay typically 10% from the measured ones, and within 25% four times in five, though small ones can be far off."}, "notes": ["The gradients are for atoms at rest. Vzz is the tensor's principal value of largest size. A coupling is the size of eQVzz/h, for the isotope's tabulated quadrupole moment Q (Stone, IAEA, INDC(NDS)-0833, 2021). A site's number counts its element's sites in the structure's order.", "Spin–orbit coupling is left out, which can move the gradients at and beside Te. In our tests it moved some heavy elements' by next to nothing, and Bi's in Bi₂Se₃ by over half."], "caution": "Some of these results are doubtful; see the notes after them.", "structure": {"origin_choice": 2, "cell": {"a": 4.046, "c": 13.378}, "sites": [["La", "2c", 0.25, 0.25, 0.0941], ["O", "2a", 0.75, 0.25, 0], ["Te", "2c", 0.25, 0.25, 0.6247], ["S", "2c", 0.25, 0.25, 0.3841], ["S", "2c", 0.25, 0.25, 0.8029]], "relaxed_in": "r²SCAN", "starting_structure": "a calculated one from the Alexandria database"}, "values": {"sites": {"La": {"Vzz_1e21_V_per_m2": 9.01, "asymmetry": 0.0, "Vzz_axis": "along c", "isotope": "139La", "quadrupole_coupling_size_MHz": 44.9, "highest_NQR_line_MHz": 9.62}, "O": {"Vzz_1e21_V_per_m2": 0.98, "asymmetry": 0.0, "isotope": "17O", "quadrupole_coupling_size_MHz": 0.604, "highest_NQR_line_MHz": 0.181}, "Te": {"Vzz_1e21_V_per_m2": 21.3, "asymmetry": 0.0}, "S1": {"Vzz_1e21_V_per_m2": -17.5, "asymmetry": 0.0, "isotope": "33S", "quadrupole_coupling_size_MHz": 29.3, "highest_NQR_line_MHz": 14.7}, "S2": {"Vzz_1e21_V_per_m2": 18.4, "asymmetry": 0.0, "isotope": "33S", "quadrupole_coupling_size_MHz": 30.9, "highest_NQR_line_MHz": 15.4}}}, "ground_state": {"method": "r²SCAN", "program": "dft", "energy_above_hull_meV_per_atom": 30, "magnetic_order": "none"}, "notes_on_the_results": {"notes": ["At O, Te, S1 and S2, a coarser mesh of k-points may change the gradient by up to a quarter, or by 0.04 × 10²¹ V/m² where it is small."]}, "run_times": {"this_property": ["r²SCAN single point with electric field gradients, 2 runs (10 atoms): 8 s (864 k-points) and 13 s (1,800 k-points) on 16 vCPUs (AMD EPYC)."]}}